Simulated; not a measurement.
{"formula": "GaAl2N3", "space_group": "Cc", "property": "point defect", "of": {"defect": "Mg on Ga's site"}, "method": {"name": "r²SCAN supercell at one k-point, searched from several starting structures in PBEsol, relaxed in VASP, given its energies by single points in our DFT code, corrected for its size, and set against HSE06's band edges", "program": "VASP 6.6.1 for the supercells' structures, with our DFT code for their energies, our DFT code for the band edges and the permittivity, and pydefect 0.10.1 for the correction", "known_error": "Twenty-four acceptors' levels were 0.26 eV from measured ones on average, and mostly too deep, and localised holes were up to 0.8 eV too deep; formation energies were 0.5 eV off for Schottky and Frenkel pairs, nearly all in halides, and a like calculation of neutral oxygen vacancies was 0.8 eV off. All those tests but the oxygen vacancies' had VASP's energies for the supercells, and not our DFT code's. The cells weren't relaxed again in our DFT code, which would usually change the energies only slightly. A capture's relaxation and emission peak are more sensitive to that."}, "notes": ["Charges from +1 to −1 were calculated, in a supercell of 96 atoms whose images lie 10.8 Å apart. There, at one mean-value k-point, away from Γ, VASP relaxed nine defect structures with PBEsol, and then, with r²SCAN, the best at each charge that the defect held. A relaxation stops, often at its first step in the second functional, once it is predicted to gain under 4 meV more in the first or 8 meV in the second, and that gain is counted. One that runs out of steps may have up to 50 meV left. The size correction (after Kumagai and Oba) uses a static permittivity of 8.5 to 8.6 by axis.", "The remaining notes are on the crystal's structure and ground state.", "The gap in r²SCAN is typically 20 to 30% too narrow, by our tests."], "caution": "Some of these results are doubtful; see the notes after them.", "values": {"host_band_gap_eV": 4.57, "stable_charges": [0, -1], "further_charges_may_be_stable": true, "transition_levels": [{"charges": "0/-1", "above_valence_band_eV": 0.99, "below_conduction_band_eV": 3.57, "kind": "hole localised at the defect"}], "formation_energy_with_fermi_level_at_valence_band_top_eV": {"0": 2.21, "-1": 3.2}, "formation_energy_with_fermi_level_in_mid_gap_eV": 0.92, "growth_for_these_energies": {"favours_the_defect": "most", "chemical_potentials_from_elements_at_0_K_eV": {"Mg": -0.85, "Ga": -0.28}, "in_equilibrium_with": ["the phases into which the crystal would decompose, in its place", "N₂ gas at 1000 K and 1 bar", "solid GaN from the Materials Project", "solid Mg₃N₂ from the Materials Project"]}, "unpaired_electrons": {"0": 1, "-1": 0}, "capture_of_a_carrier": {"charge_before": 0, "captures": "electron", "zero_phonon_line_eV": 3.57, "relaxation_energy_eV": 0.59, "mean_phonon_energy_meV": 73, "huang_rhys_factor": 8.0, "classical_barrier_to_nonradiative_capture_eV": 3.8, "emission_peak_if_radiative_eV": 2.99, "emission_width_at_300_K_eV": 0.52}}, "structure": {"cell": {"a": 5.403, "b": 9.359, "c": 5.404, "beta": 109.48}, "sites": [["Ga", "4a", 0, 0.0844, 0], ["Al", "4a", 0, 0.2512, 0.4998], ["Al", "4a", 0.4993, 0.0831, 0.4998], ["N", "4a", 0.3692, 0.4123, 0.118], ["N", "4a", 0.3716, 0.245, 0.6281], ["N", "4a", 0.3837, 0.083, 0.1286]], "relaxed_in": "r²SCAN", "starting_structure": "a calculated one from the Alexandria database"}, "ground_state": {"method": "r²SCAN", "program": "our DFT code", "energy_above_hull_meV_per_atom": 18, "magnetic_order": "none"}, "notes_on_the_results": {"notes": ["Aligned by the mean electrostatic potential, HSE06's valence-band top lies 0.64 eV below r²SCAN's, and its conduction-band bottom 0.06 eV above r²SCAN's, whose gap is 3.87 eV with the supercell's settings. Unless it is said below, a deep level stays put while those edges move, so its depth changes by that edge's shift.", "The formation energies and levels are from single points in our DFT code with r²SCAN, at the same k-point, on the structures that VASP relaxed: the perfect cell's and the defect's at charges of +1, 0 and −1, and also as the trapped hole distorts it. The elements' energies are our DFT code's too, as the chemical potentials are. The structures, the spins, the orbitals that decide which states count and the relaxation that follows a capture are VASP's. So are r²SCAN's own gap and band edges above.", "At the level (0/−1) the hole is localised on a single N (one with 2 Al, 1 Ga and 1 Mg neighbours). Its energy is taken from the orbital that it empties, in the distorted cell with that orbital filled, since r²SCAN would spread it out, and moves with the valence-band top from r²SCAN to HSE06. It isn't known whether the defect can turn positive, since no starting structure put a second hole into the first one's distortion.", "At a charge of −1, it has 4 N at 2.03 Å, where Ga had 4 N at 1.95 Å. At a charge of 0 the defect has the localised hole. 56% of its orbital is on one N. The N's 2 bonds to Al, of 1.84 Å, lengthen by 0.05 Å, its bond to Ga, of 1.91 Å, lengthens by 0.05 Å, and its bond to Mg, of 2.03 Å, lengthens by 0.14 Å.", "These energies put the crystal 18 meV per atom above its competing phases of other formulas, which is within the functional's error, so it is taken as level with them, which narrows the chemical potentials' range or fixes them.", "At a charge of 0 the defect can capture an electron from the conduction-band bottom, which frees 3.57 eV. The atoms then move, by 1.1 amu^½ Å in mass-weighted distance, and give 0.59 eV to phonons, so the emission peaks at 2.99 eV. Of that relaxation, 0.18 eV is the correction for the cell's size, mostly for the ions' polarisation beyond it. The motion and its forces are only those within the cell. By the forces that set off that motion, the phonons' mean energy is 73 meV, and so the Huang–Rhys factor is 8.0. That makes the band 0.49 eV wide at half its height in the cold, and 0.52 eV at 300 K. The two states' parabolas cross 3.8 eV up, which is the classical barrier to capture without light. Any error in HSE06's gap passes into these energies. Stiff modes rule the phonons' mean energy, so the Huang–Rhys factor is a lower bound. In our tests in GaN, this method's emission peaks were 0.15 to 0.9 eV too low.", "With the Fermi level at the valence-band top, the formation energy is 3.85 eV at a charge of +1. By these runs that charge is never stable, and in a larger cell the defect may not keep it.", "N₂ is taken as no richer than at 1000 K and 1 bar, and all else is at 0 K. With the Fermi level less than 1.36 eV below the conduction-band bottom its energy is below zero, so it would form until it had pushed the Fermi level back.", "Only the nearest neighbours are listed, so longer bonds may be left out. HSE06 often makes so wide a gap too narrow, by a few tenths of an eV or, in the widest, by over 2 eV, so levels may lie further from one edge or both than is given, and one just inside the true gap may be missed. The edges' error also passes into the formation energies of charged states, and of those with a shallow or localised carrier.", "The remaining notes are on the crystal's structure and ground state.", "Another structure of this formula, one from the Materials Project in space group Cm, lies 12 meV per atom below the crystal."]}, "run_times": {"this_property": ["Our DFT code, r²SCAN single point (12 atoms, 80 k-points): 8 s on 4 vCPUs (AMD EPYC).", "Our DFT code, HSE06 single point with band energies (12 atoms, 36 k-points, bands at 1 k-point): 21 s on 16 vCPUs (AMD EPYC).", "Our DFT code, r²SCAN single point with band energies (12 atoms, 135 k-points, bands at 4 k-points): 12 s on 4 vCPUs (AMD EPYC).", "Our DFT code, r²SCAN DFPT Γ-point phonons, permittivity and Born charges with their ground state (12 atoms, 80 k-points, further k-points of its own for the field's response): 26 s on 16 vCPUs (AMD EPYC).", "pydefect, finite-size charge corrections, 13 runs: 2 to 4 s each on 4 vCPUs (AMD EPYC), summing to 35 s.", "Our DFT code, r²SCAN single point, 5 runs (96 atoms, 1 k-point): from 28 s to 1.8 min (spin-polarised) on 4 vCPUs (Intel Xeon), summing to 4.7 min.", "Our DFT code, r²SCAN single point with band energies (12 atoms, 135 k-points, bands at 18 k-points): 18 s on 4 vCPUs (Intel Xeon).", "Its runs, timed or not, include those on the perfect crystal, and any on an element, but not those behind its hull of competing phases."]}}